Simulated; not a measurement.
{"fragment": "CN", "formula": "CN", "face": "CoSi(100)", "about": "Part of a network of reactions for the thermal atomic layer deposition of CoSi on itself. The slab was cut from the crystal at rev-vdW-DF2's lattice (a = 4.419 Å), and is 7.5 Å thick, with its lowest 50% of atoms held and Co and Si outermost. In rev-vdW-DF2 it had the lowest surface energy, by only 1 to 3%, of 29 endings of 6 low-index faces that aren't polar, each in its smallest cell, at chemical potentials midway between those of the film's equilibria with its two neighbouring solids. In rev-vdW-DF2's tests of this slab with Cl, CO and an adatom, a finer k-mesh than the energies' moved an energy of adsorption by up to 0.008 eV (0.5%), a wider cell (where the site was the same) by 0.005 eV (0.3%), and more held layers by 0.01 eV (0.7%), where the percentages are of those energies' mean size. The clean slab has no moment in rev-vdW-DF2, but r²SCAN+rVV10 has a magnetic state that is 20 meV an atom lower, which isn't used.", "method": "Plane-wave PAW DFT. rev-vdW-DF2 made the structures and vibrations, from starts that learned potentials proposed, and r²SCAN+rVV10, optB88-vdW and RPBE are single points on those structures. optB88-vdW is close kin to rev-vdW-DF2, so their agreement shows little, and RPBE has no dispersion, so it binds large fragments too weakly. A star marks what is adsorbed. Each fragment is alone in its cell on a clean face, where a film that grows is crowded and rough. Energies are electronic, with no zero-point energy unless they say so. The slab is Co48Si48, with its lowest 48 atoms held, in a cell of 1.17 nm² by 22.5 Å, with a dipole correction. Its k-mesh is 2×2 shifted for structures and 3×3 for energies, which are extrapolated from a Gaussian smearing of 0.2 eV. Each energy had a search for lower electronic states. rev-vdW-DF2's also tested for a magnet, and the other methods have spin only where it found one. Free molecules and solids were relaxed in rev-vdW-DF2 too, in cells and meshes of their own, and each method has one cutoff for them and the slab. Atoms count as bonded within 1.22 times the sum of their covalent radii plus 0.1 Å, and hollows of different stacking aren't told apart. Wavenumbers are with the slab held still, so by the reduced mass the stretch of a bond to one of its atoms is too low, by up to about half where that atom is much the lighter.", "search": "The learned potential PET-MAD relaxed 40 starts, which were made by docking it at random sites. It then tried 16 changes to the lowest. Another learned potential relaxed 48 more starts. DFT relaxed 5 of the proposed structures.", "known_errors": ["Against 9 binding energies of H, O and small molecules on Ru, Rh and Ir, derived from measurements, the mean absolute error was 0.33 eV (29% of the mean size) in rev-vdW-DF2, 0.49 (43%) in r²SCAN+rVV10, 0.33 (29%) in optB88-vdW and 0.29 (25%) in RPBE. In rev-vdW-DF2, all of them were too strong. RPBE's error is mostly that of NH₃ and two alkanes, which it binds too weakly or not at all. In rev-vdW-DF2, 7 differences between them of over 0.2 eV (0.61 on average) were 25% off, and 100% had the right sign. So rev-vdW-DF2 missed our pass mark (0.2 eV and 25%, with differences under 50% off and 85% right in sign). Trends between faces are barely tested. No measured case had a halogen, a precursor or a large ligand, or was on Mo or a compound.", "A random 75 early fragments were searched again, about three times as hard and from another seed. In rev-vdW-DF2 that found a state over 0.1 eV lower (3% of a mean formation energy) in 6 of them, by at most 0.8 eV. The larger ones among them had had about 50 to 65 starts on PET-MAD, where later ones have 112."], "formation_energy_eV": {"reaction": "CH4(g) + NH3(g) → CN* + 3.5 H2(g)", "rev-vdW-DF2": 2.28, "r²SCAN+rVV10": 2.48, "optB88-vdW": 2.19, "RPBE": 2.73, "range": "0.54 eV, 22% of their mean size (0.29 eV without RPBE)", "signs": "agree"}, "in_rev-vdW-DF2": {"bonded": "C to 1 Co and 1 Si; N to 1 Si", "bonds_to_the_slab_Å": {"C1–Co(s)": [1.79], "C1–Si(s)": [2.11], "N2–Si(s)": [1.95]}, "own_bonds_Å": {"C1–N2": 1.22}, "bader_charge_e": -0.96, "bader_charges_e": {"C1": 0.5, "N2": -1.45}, "work_function_eV": {"clean": 4.79, "with_it": 5.15}, "d_band_centre_of_the_bonded_atoms_when_clean_eV": -1.05, "largest_move_of_a_slab_atom_Å": 0.2, "poses_and_their_eV_above_it_on_the_structures_mesh": [["C to 1 Co and 1 Si; N to 1 Si", 0.0], ["C to 1 Co and 1 Si; N to 1 Si", 0.13], ["C to 1 Co and 1 Si; N to 1 Co", 0.15], ["C to 2 Co and 1 Si; N to 1 Co and 1 Si", 0.24]], "structure_Å": "C1 0.00 0.00 1.50; N2 -1.02 0.44 2.00; Si(s) -1.41 0.77 0.12; Co(s) 0.93 -0.40 0.03"}, "run_times": ["a search for a fragment's poses with the learned potential PET-MAD (98 atoms): 203 s on 16 vCPUs (AMD EPYC).", "relaxations with a learned potential, and not DFT (98 atoms): 3 s on one shared H100.", "rev-vdW-DF2 relaxation of a slab, 6 runs (96 to 98 atoms): 26 to 273 s each on 16 vCPUs (AMD EPYC).", "rev-vdW-DF2 single point on a slab, with a search for lower electronic states, 3 runs (96 to 98 atoms): 20 to 500 s each on 16 vCPUs (AMD EPYC).", "r²SCAN+rVV10 single point on a slab, with a search for lower electronic states, 2 runs (96 to 98 atoms): 140 to 233 s each on 16 vCPUs (AMD EPYC).", "optB88-vdW single point on a slab, with a search for lower electronic states, 2 runs (96 to 98 atoms): 38 to 81 s each on 16 vCPUs (AMD EPYC).", "RPBE single point on a slab, with a search for lower electronic states, 2 runs (96 to 98 atoms): 33 to 69 s each on 16 vCPUs (AMD EPYC).", "rev-vdW-DF2 force constants of an adsorbate by finite differences in the DFT code (98 atoms): 232 s on 16 vCPUs (AMD EPYC)."]}